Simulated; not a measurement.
{"formula": "Mg3Ir5B2", "space_group": "P4/mbm", "property": "relaxed structure and formation energy", "method": {"name": "r²SCAN", "program": "our DFT code", "known_error": "On alloys and other crystals with few anions or none in our tests, it missed measured formation enthalpies by 0.05 eV per atom and volumes by 1.5% on average. Its competing phases and elements may have used any of our builds. Put on one zero, their energies agreed within 0.13 meV per atom in nine of ten, but about one magnetic run in fifty ended in another state."}, "notes": ["A learned potential took the relaxation's first steps, and DFT finished it. No distortion of lower symmetry was looked for, except any that an order of spins or orbitals brings, so the crystal may be unstable against one.", "The values with spin–orbit coupling rest on a further run, with no atom moved. All the others leave it out. In our tests on six compounds, our DFT code and VASP differed by 0.01 eV per atom on average in the coupling's effect on the formation energy.", "The hull is built from a list of measured and predicted phases of these elements, in the same method. Most of those were relaxed by a learned potential and then loosely by DFT, which in a few left the potential's cell as it was.", "In our tests the cohesive energies of 22 transition metals missed by 0.4 eV per atom on average, and a compound carries its elements' errors in proportion.", "The states at the Fermi level are averaged over about 0.1 eV.", "A label such as Mg1 counts that element's sites, in the structure's order.", "The formation energy is relative to hcp Mg, fcc Ir and α-rhombohedral B.", "Our list of phases has no other structure of this formula, so none was compared."], "caution": "Some of these results are doubtful; see the notes after them.", "values": {"formation_energy_eV_per_atom": -0.484, "energy_above_hull_meV_per_atom": 12, "cohesive_energy_eV_per_atom": 5.8, "band_gap_eV": 0.0, "states_at_fermi_level_per_eV_per_atom": 0.29, "unenhanced_sommerfeld_coefficient_mJ_per_K2_per_mol_of_atoms": 0.68, "density_g_per_cm3": 13.29, "volume_Å3_per_atom": 13.19, "magnetic_order": "none", "formation_energy_with_spin_orbit_eV_per_atom": -0.465, "band_gap_with_spin_orbit_eV": 0.0, "states_at_fermi_level_with_spin_orbit_per_eV_per_atom": 0.38, "dimensions_of_bonding": 3, "is_polar": false, "nearest_neighbours_Å": {"Ir–B": 2.14, "Mg–Ir": 2.63, "Mg–B": 2.64}, "neighbours": {"Mg1": "8 Ir at 2.63 Å and 2 Mg at 2.94 Å", "Mg2": "3 B (1 at 2.64 and 2 at 2.91 Å), 10 Ir (2 at 2.80, 4 at 2.83 and 4 at 2.94 Å) and 2 Mg at 2.94 Å", "Ir1": "4 B at 2.23 Å, 6 Ir (4 at 2.75 and 2 at 2.94 Å) and 4 Mg at 2.80 Å", "Ir2": "2 B at 2.14 Å (86° apart), 6 Mg (2 at 2.63, 2 at 2.83 and 2 at 2.94 Å) and 6 Ir at 2.75 to 3.08 Å", "B": "6 Ir (4 at 2.14 and 2 at 2.23 Å) and 3 Mg (1 at 2.64 and 2 at 2.91 Å)"}, "lowest_mixture_of_other_formulas": [{"formula": "Mg6Ir11B6", "space_group": "Pmmm", "share_of_atoms": 0.541, "formation_energy_eV_per_atom": -0.522, "structure_is_by_analogy": true}, {"formula": "Mg2Ir2B", "space_group": "Immm", "share_of_atoms": 0.294, "formation_energy_eV_per_atom": -0.568, "structure_is_by_analogy": true}, {"formula": "MgIr3", "space_group": "Imm2", "share_of_atoms": 0.165, "formation_energy_eV_per_atom": -0.28, "structure_is_by_analogy": true}], "energy_above_that_mixture_meV_per_atom": 12}, "structure": {"cell": {"a": 9.475, "c": 2.937}, "sites": [["Mg", "2a", 0, 0, 0], ["Mg", "4g", 0.1775, 0.6775, 0], ["Ir", "2c", 0, 0.5, 0.5], ["Ir", "8j", 0.071, 0.2188, 0.5], ["B", "4g", 0.3744, 0.8744, 0]], "relaxed_in": "r²SCAN", "before_relaxation": {"source": "a calculated one from the Alexandria database", "space_group": "P4/mbm", "cell": {"a": 9.574, "c": 2.955}, "sites": [["Mg", "2a", 0, 0, 0], ["Mg", "4g", 0.1775, 0.6775, 0], ["Ir", "2c", 0, 0.5, 0.5], ["Ir", "8j", 0.0706, 0.2194, 0.5], ["B", "4g", 0.374, 0.874, 0]]}}, "notes_on_the_results": {"notes": ["In a separate calculation of its elastic constants at 0 K, a strain lowered the structure's energy, so it came out mechanically unstable. These values are for it undistorted.", "The relaxed crystal is itself among the listed phases, one from Alexandria.", "No lower state came from starting with parallel spins.", "Its electrons could fill whole bands, but these overlap the next by at least 1.79 eV."]}, "run_times": {"relaxation_and_ground_state": ["The learned potential PET-MAD, first guess at the structure, which DFT may not use (20 atoms): 16 s on 4 vCPUs (AMD EPYC).", "Our DFT code, r²SCAN single point, 4 runs (20 atoms): from 10 s (126 k-points, light settings) to 23 s (126 k-points, spin-polarised, light settings) on 4 vCPUs, summing to 67 s.", "Our DFT code, r²SCAN single point (20 atoms, 126 k-points, spin-polarised, light settings): 6 s on 16 vCPUs (AMD EPYC).", "Our DFT code, r²SCAN relaxation (20 atoms, 144 k-points, 5 steps): 24 s on 4 vCPUs (Intel Xeon 6975P-C).", "Our DFT code, r²SCAN single point with band energies (20 atoms, 162 k-points, bands at 114 k-points): 9 s on 16 vCPUs (AMD EPYC).", "Our DFT code, r²SCAN single point with density of states (20 atoms, 90 k-points, 720-point k-mesh for the density of states): 45 s on 4 vCPUs (Intel Xeon Platinum 8488C).", "Our DFT code, r²SCAN+SOC single point with density of states (20 atoms, 90 k-points, 720-point k-mesh for the density of states): 31 s on 16 vCPUs (AMD EPYC).", "Together these used 22 vCPU-minutes."]}}